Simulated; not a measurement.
{"formula": "C14H11N3S", "space_group": "C2", "property": "relaxed structure and formation energy", "method": {"name": "r²SCAN+rVV10", "program": "dft", "known_error": "On molecular and organic crystals with hydrogen in our tests, none with a Hubbard U, it put 14 formation energies 0.1 eV per atom below their measured enthalpies, and made volumes 5% too small, on average. Its competing phases and elements may have used any of our builds. Put on one zero, their energies agreed within 0.13 meV per atom in nine of ten, but about one magnetic run in fifty ended in another state."}, "notes": ["The hull is built from a list of measured and predicted phases of these elements, in the same method. Most of those were relaxed by a learned potential and then loosely by DFT, which in a few left the potential's cell as it was.", "The formation energy leaves out zero-point energy, which matters with so much hydrogen, and in our tests those of compounds rich in N–H bonds lay 0.06 to 0.19 eV per atom below their measured enthalpies.", "The cohesive energy is relative to free atoms, and not to free molecules.", "An organic compound can lie far above the hull and still keep, since its bonds change only over high barriers.", "The groups are judged by their atoms' distances, and leave out bonds to metals.", "A label such as C1 counts that element's sites, in the structure's order.", "The formation energy is relative to graphite, H₂ molecules, N₂ molecules and orthorhombic S₈.", "Our list of phases has no other structure of this formula, so none was compared.", "In a crystal of molecules, the gap in r²SCAN+rVV10 was typically 35 to 45% narrower than by G₀W₀ in our tests."], "values": {"formation_energy_eV_per_atom": 0.037, "energy_above_hull_meV_per_atom": 230, "cohesive_energy_eV_per_atom": 5.17, "band_gap_eV": 2.51, "gap_is_direct": false, "least_direct_gap_eV": 2.57, "density_g_per_cm3": 1.46, "volume_Å3_per_atom": 9.9, "magnetic_order": "none", "covalent_groups_of_non_metals_per_formula_unit": {"C14H11N3S": 1}, "dimensions_of_bonding": 0, "is_polar": true, "nearest_neighbours_Å": {"H–N": 1.02, "C–H": 1.08, "C–N": 1.31, "C–C": 1.38, "N–N": 1.38, "C–S": 1.66}, "neighbours": {"C1": "2 N at 1.35 and 1.40 Å (113° apart) and 1 S at 1.66 Å", "C2 and C6": "1 N at 1.39 to 1.41 Å and 2 C at 1.39 to 1.41 Å", "C3, C4, C8, C9, C10, C11, C12, C13 and C14": "1 H at 1.08 Å and 2 C at 1.38 to 1.40 Å (C–C–C 117 to 122°)", "C5": "1 H at 1.08 Å, 1 N at 1.31 Å and 1 C at 1.42 Å (N–C–C 112°)", "C7": "3 C (1 at 1.40, 1 at 1.41 and 1 at 1.42 Å)", "H1": "1 N at 1.02 Å, facing 1 N at 2.05 Å (N–H···N 162°)", "H2, H3, H4, H5, H6, H7, H8, H9, H10 and H11": "1 C at 1.08 Å", "N1": "1 N at 1.38 Å and 2 C at 1.39 and 1.40 Å", "N2": "1 H at 1.02 Å and 2 C at 1.35 and 1.41 Å (C–N–C 124°)", "N3": "1 C at 1.31 Å and 1 N at 1.38 Å (C–N–N 107°)", "S": "1 C at 1.66 Å"}, "lowest_mixture_of_other_formulas": [{"formula": "C", "share_of_atoms": 0.483}, {"formula": "(NH4)2S", "space_group": "Fm-3m", "share_of_atoms": 0.379, "formation_energy_eV_per_atom": -0.377, "structure_is_from": "OQMD"}, {"formula": "NH3", "space_group": "P2_13", "share_of_atoms": 0.138, "formation_energy_eV_per_atom": -0.365, "structure_is_from": "the Materials Project"}], "energy_above_that_mixture_meV_per_atom": 230}, "structure": {"cell": {"a": 20.211, "b": 5.584, "c": 11.859, "beta": 120.9}, "sites": [["C", "4c", 0.0139, 0, 0.2431], ["C", "4c", 0.0869, 0.3212, 0.8168], ["C", "4c", 0.0873, 0.386, 0.7033], ["C", "4c", 0.1076, 0.5402, 0.3095], ["C", "4c", 0.1173, 0.3321, 0.0277], ["C", "4c", 0.1161, 0.7498, 0.2542], ["C", "4c", 0.1324, 0.446, 0.936], ["C", "4c", 0.1331, 0.5787, 0.713], ["C", "4c", 0.1688, 0.3815, 0.3724], ["C", "4c", 0.1784, 0.704, 0.8309], ["C", "4c", 0.1787, 0.639, 0.9437], ["C", "4c", 0.1855, 0.7967, 0.2596], ["C", "4c", 0.2388, 0.4297, 0.3807], ["C", "4c", 0.2465, 0.6363, 0.323], ["H", "4c", 0.0465, 0.9914, 0.106], ["H", "4c", 0.0533, 0.291, 0.6119], ["H", "4c", 0.0536, 0.5042, 0.3045], ["H", "4c", 0.1329, 0.6348, 0.6253], ["H", "4c", 0.1416, 0.3703, 0.1308], ["H", "4c", 0.1615, 0.2196, 0.4151], ["H", "4c", 0.192, 0.9596, 0.2165], ["H", "4c", 0.2128, 0.8544, 0.8328], ["H", "4c", 0.2132, 0.7356, 0.0351], ["H", "4c", 0.1991, 0.1762, 0.6704], ["H", "4c", 0.2129, 0.8085, 0.5665], ["N", "4c", 0.0471, 0.1479, 0.8433], ["N", "4c", 0.0545, 0.9137, 0.1903], ["N", "4c", 0.0672, 0.1583, 0.9731], ["S", "4c", 0.0331, 0.951, 0.3948]], "relaxed_in": "r²SCAN+rVV10", "before_relaxation": {"source": "a measured one from the Crystallography Open Database", "space_group": "C2", "cell": {"a": 20.408, "b": 5.69, "c": 11.949, "beta": 121.11}, "sites": [["C", "4c", 0.0151, 0, 0.2451], ["C", "4c", 0.0852, 0.3176, 0.8139], ["C", "4c", 0.0851, 0.38, 0.7], ["C", "4c", 0.1081, 0.544, 0.3093], ["C", "4c", 0.115, 0.3301, 0.0229], ["C", "4c", 0.116, 0.7505, 0.2547], ["C", "4c", 0.1303, 0.441, 0.9313], ["C", "4c", 0.1303, 0.5675, 0.7094], ["C", "4c", 0.1687, 0.3897, 0.371], ["C", "4c", 0.1754, 0.6928, 0.8264], ["C", "4c", 0.176, 0.63, 0.9383], ["C", "4c", 0.1839, 0.7975, 0.259], ["C", "4c", 0.2374, 0.437, 0.3774], ["C", "4c", 0.2444, 0.6395, 0.3201], ["H", "4c", 0.0407, 0.9599, 0.1118], ["H", "4c", 0.0552, 0.2967, 0.6204], ["H", "4c", 0.061, 0.5094, 0.3039], ["H", "4c", 0.1311, 0.6142, 0.6338], ["H", "4c", 0.1382, 0.3758, 0.1119], ["H", "4c", 0.1635, 0.2503, 0.4095], ["H", "4c", 0.1891, 0.9369, 0.2205], ["H", "4c", 0.2057, 0.8214, 0.8283], ["H", "4c", 0.2065, 0.713, 0.0178], ["H", "4c", 0.2092, 0.1708, 0.6774], ["H", "4c", 0.2207, 0.8311, 0.5793], ["N", "4c", 0.0457, 0.1468, 0.8405], ["N", "4c", 0.0542, 0.9132, 0.191], ["N", "4c", 0.0656, 0.1595, 0.9706], ["S", "4c", 0.0351, 0.9522, 0.3961]]}}, "measured": ["Measured at 98 K: a = 20.408 Å, b = 5.690 Å, c = 11.949 Å and β = 121.11° (Sadr et al., Acta Crystallographica E, 2007; COD 2215396). The relaxed volume is 3.3% smaller. In the measured cell, the relaxed fractional coordinates put every atom but H within 0.08 Å of its measured place, and every H within 0.24 Å. A measured place of H is often rough, above all where it was found with X-rays, which hardly see H and put it too near the atom that it is bonded to."], "notes_on_the_results": {"notes": ["DFT reaches this structure both by itself and after a learned potential has taken the relaxation's first steps. No distortion of lower symmetry was looked for, except any that an order of spins or orbitals brings, so the crystal may be unstable against one.", "The strongest bonds, judged by their lengths, form separate C₁₄H₁₁N₃S groups, and the shortest contact between those is H–N at 2.05 Å. Between atoms other than H it is N–N at 3.04 Å.", "No moments survive from a start with parallel spins.", "The band gap is indirect, from a point near k = (0, 0.4, 0) to the zone-boundary point k = (1, 0, 0). The least direct gap lies at the zone-boundary point k = (1, 0, 0). Here k is in the reciprocal axes of the conventional cell."]}, "run_times": {"relaxation_and_ground_state": ["The learned potential PET-MAD, first guess at the structure, which DFT may not use (58 atoms): 51 s on 4 vCPUs (AMD EPYC).", "r²SCAN+rVV10 single point, 2 runs (58 atoms, 24 k-points, spin-polarised): 19 to 41 s each on 16 vCPUs (Intel Xeon).", "r²SCAN+rVV10 relaxation, 4 runs (58 atoms): from 11 s (16 k-points, 3 steps) to 47 s (24 k-points, 13 steps) on 16 vCPUs (Intel Xeon), summing to 2.3 min.", "r²SCAN+rVV10 single point with band energies, 2 runs (58 atoms, 24 k-points): 14 s (bands at 15 k-points) and 28 s (bands at 35 k-points) on 16 vCPUs (Intel Xeon).", "Together these used 67 vCPU-minutes."]}}